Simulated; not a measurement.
{"series": "Si(CH3)(N(CH3)2)* → N(CH3)2* + SiCH3*, on the clean faces of conductors", "what_changes": "the face", "about": "These values are gathered from the members' own records, and the series may have further members that aren't given here. A pair of members is compared in the methods that have both. The methods disagree on it if two put it in opposite orders, each by more than any stated margin, and it's otherwise too close to tell if one is within that margin. Signs are counted likewise. A percentage is null where the mean size is within the margin. Agreement between methods doesn't show that they're right.", "quantities": [{"quantity": "the reaction's energy, in eV", "methods_and_checks": ["Plane-wave PAW DFT. rev-vdW-DF2 made the structures and vibrations, from starts that learned potentials proposed, and r²SCAN+rVV10, optB88-vdW and RPBE are single points on those structures. optB88-vdW is close kin to rev-vdW-DF2, so their agreement shows little, and RPBE has no dispersion, so it binds large fragments too weakly. A star marks what is adsorbed. Each fragment is alone in its cell on a clean face, where a film that grows is crowded and rough. Energies are electronic, with no zero-point energy unless they say so. Against 9 binding energies of H, O and small molecules on Ru, Rh and Ir, derived from measurements, the mean absolute error was 0.33 eV (29% of the mean size) in rev-vdW-DF2, 0.49 (43%) in r²SCAN+rVV10, 0.33 (29%) in optB88-vdW and 0.29 (25%) in RPBE. In rev-vdW-DF2, all of them were too strong. RPBE's error is mostly that of NH₃ and two alkanes, which it binds too weakly or not at all. In rev-vdW-DF2, 7 differences between them of over 0.2 eV (0.61 on average) were 25% off, and 100% had the right sign. So rev-vdW-DF2 missed our pass mark (0.2 eV and 25%, with differences under 50% off and 85% right in sign). Trends between faces are barely tested. No measured case had a halogen, a precursor or a large ligand, or was on Mo or a compound."], "members": [{"member": "Mo(110)", "rev-vdW-DF2": -0.54, "r²SCAN+rVV10": -0.62, "optB88-vdW": -0.52, "RPBE": -0.56}, {"member": "W(110)", "rev-vdW-DF2": -0.53, "r²SCAN+rVV10": -0.64, "optB88-vdW": -0.49, "RPBE": -0.55}], "agreement": {"margin": 0.05, "all methods but RPBE": {"on_each_member's_sign": {"agree": 2, "disagree": 0}, "on_each_pair's_order": {"agree": 0, "disagree": 0, "too_close_to_tell": 1}}, "all methods": {"on_each_member's_sign": {"agree": 2, "disagree": 0}, "on_each_pair's_order": {"agree": 0, "disagree": 0, "too_close_to_tell": 1}}, "r²SCAN+rVV10 against rev-vdW-DF2": {"on_each_member's_sign": {"agree": 2, "disagree": 0}, "on_each_pair's_order": {"agree": 0, "disagree": 0, "too_close_to_tell": 1}, "mean_difference": -0.095, "mean_absolute_difference_as_percent_of_the_mean_size": 17.8, "mean_absolute_difference_in_changes_between_members_as_percent_of_their_mean_size": null}, "optB88-vdW against rev-vdW-DF2": {"on_each_member's_sign": {"agree": 2, "disagree": 0}, "on_each_pair's_order": {"agree": 0, "disagree": 0, "too_close_to_tell": 1}, "mean_difference": 0.03, "mean_absolute_difference_as_percent_of_the_mean_size": 5.6, "mean_absolute_difference_in_changes_between_members_as_percent_of_their_mean_size": null}, "RPBE against rev-vdW-DF2": {"on_each_member's_sign": {"agree": 2, "disagree": 0}, "on_each_pair's_order": {"agree": 0, "disagree": 0, "too_close_to_tell": 1}, "mean_difference": -0.02, "mean_absolute_difference_as_percent_of_the_mean_size": 3.7, "mean_absolute_difference_in_changes_between_members_as_percent_of_their_mean_size": null}}}, {"quantity": "the barrier, as the rise from the reactants to the highest of them, the top and the products, in eV", "methods_and_checks": ["Plane-wave PAW DFT. rev-vdW-DF2 made the structures and vibrations, from starts that learned potentials proposed, and r²SCAN+rVV10, optB88-vdW and RPBE are single points on those structures. optB88-vdW is close kin to rev-vdW-DF2, so their agreement shows little, and RPBE has no dispersion, so it binds large fragments too weakly. A star marks what is adsorbed. Each fragment is alone in its cell on a clean face, where a film that grows is crowded and rough. Energies are electronic, with no zero-point energy unless they say so. Against 15 barriers of small molecules on Ru, Rh, Ir and NiAl, derived from measurements (three are those of functionals that match molecular beams, one of them RPBE), the mean absolute error was 0.41 eV (46% of the mean size) in rev-vdW-DF2, 0.50 (55%) in r²SCAN+rVV10, 0.35 (39%) in optB88-vdW and 0.16 (18%) in RPBE. On average rev-vdW-DF2 put the 7 from the gas 0.56 eV (77%) too low, the 5 splittings on the surface 0.29 eV (31%) too low and the 3 recombinations 0.28 eV (22%) too high. In rev-vdW-DF2, 29 differences between them of over 0.2 eV (0.87 on average) were 58% off, and 86% had the right sign. So rev-vdW-DF2 missed our pass mark (0.2 eV and 25%, with differences under 50% off and 85% right in sign). RPBE met it. Trends between faces are barely tested. No measured case had a halogen, a precursor or a large ligand, or was on Mo or a silicide."], "members": [{"member": "Mo(110)", "rev-vdW-DF2": 0.25, "r²SCAN+rVV10": 0.27, "optB88-vdW": 0.26, "RPBE": 0.24}, {"member": "W(110)", "rev-vdW-DF2": 0.21, "r²SCAN+rVV10": 0.21, "optB88-vdW": 0.22, "RPBE": 0.18}], "agreement": {"margin": 0.05, "all methods but RPBE": {"on_each_member's_sign": {"agree": 2, "disagree": 0}, "on_each_pair's_order": {"agree": 0, "disagree": 0, "too_close_to_tell": 1}}, "all methods": {"on_each_member's_sign": {"agree": 2, "disagree": 0}, "on_each_pair's_order": {"agree": 0, "disagree": 0, "too_close_to_tell": 1}}, "r²SCAN+rVV10 against rev-vdW-DF2": {"on_each_member's_sign": {"agree": 2, "disagree": 0}, "on_each_pair's_order": {"agree": 0, "disagree": 0, "too_close_to_tell": 1}, "mean_difference": 0.01, "mean_absolute_difference_as_percent_of_the_mean_size": 4.3, "mean_absolute_difference_in_changes_between_members_as_percent_of_their_mean_size": null}, "optB88-vdW against rev-vdW-DF2": {"on_each_member's_sign": {"agree": 2, "disagree": 0}, "on_each_pair's_order": {"agree": 0, "disagree": 0, "too_close_to_tell": 1}, "mean_difference": 0.01, "mean_absolute_difference_as_percent_of_the_mean_size": 4.3, "mean_absolute_difference_in_changes_between_members_as_percent_of_their_mean_size": null}, "RPBE against rev-vdW-DF2": {"on_each_member's_sign": {"agree": 2, "disagree": 0}, "on_each_pair's_order": {"agree": 0, "disagree": 0, "too_close_to_tell": 1}, "mean_difference": -0.02, "mean_absolute_difference_as_percent_of_the_mean_size": 8.7, "mean_absolute_difference_in_changes_between_members_as_percent_of_their_mean_size": null}}}]}